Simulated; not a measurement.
{"formula": "Ba2NpO4", "space_group": "I4/mmm", "property": "refractive index and optical absorption", "method": {"name": "r²SCAN by independent particles, moved to HSE06's gap, without excitons, local fields, phonons or spin–orbit coupling", "program": "dft", "known_error": "We have no test on magnets, and in our tests on 54 other crystals with direct gaps over 1.2 eV, it missed the refractive index measured below the gap by 3% on average."}, "notes": ["Spin–orbit coupling, which is left out, splits a partly filled f shell, and may change the gap and this spectrum markedly.", "The onsets share the error of HSE06's gap. We have no test on such magnets, and in our tests on four magnetic dioxides of actinides HSE06 missed the measured gap by 0.3 eV on average.", "Coordinates of k are in the reciprocal axes of the conventional cell.", "The remaining notes are on the crystal's structure and ground state.", "A partly filled 5f shell has several states in r²SCAN, and a calculation can end in one that is up to 0.1 eV per atom above the lowest, with another gap and another ranking of the magnetic orders.", "The ground state's moments on neptunium are the spins alone, without the orbital moments that spin–orbit coupling brings. The real moments on neptunium, and their order, may be quite different, or they may vanish.", "r²SCAN puts the filled 5f levels of neptunium too high and the empty ones too low, so the real gap may be much wider than r²SCAN's, as it was by 1.5 to 2 eV in our tests of three dioxides.", "r²SCAN can choose the wrong magnetic order, or give one to a crystal that really has none."], "caution": "Some of these results are doubtful; see the notes after them.", "structure": {"cell": {"a": 4.435, "c": 13.49}, "sites": [["Ba", "4e", 0, 0, 0.3522], ["Np", "2a", 0, 0, 0], ["O", "4c", 0, 0.5, 0], ["O", "4e", 0, 0, 0.1659]], "relaxed_in": "r²SCAN", "starting_structure": "a calculated one from the Alexandria database"}, "values": {"refractive_index_at_long_wavelengths": 1.99, "electronic_permittivity": 3.96, "refractive_index_at_589_nm": 2.05, "refractive_index_at_589_nm_by_polarisation": {"across c": 2.04, "along c": 2.07}, "birefringence_at_long_wavelengths": 0.04, "birefringence_at_589_nm": 0.031, "abbe_number": null, "onset_of_direct_absorption_at_1_per_μm_eV": 3.15, "onset_above_band_gap_eV": 0.44, "onset_of_direct_absorption_at_10_per_μm_eV": 3.64, "direct_absorption_at_589_nm_per_μm": 0, "efficiency_of_an_ideal_solar_cell_0.5_μm_thick_by_direct_absorption_percent": 3.6}, "ground_state": {"method": "r²SCAN", "program": "dft", "energy_above_hull_meV_per_atom": 15, "magnetic_order": "ferromagnetic", "kind_of_order_is_decided_in_this_method": false}, "notes_on_the_results": {"notes": ["Every transition is moved up by 1.54 eV, which makes the least direct gap 2.71 eV, as in HSE06. That is also its band gap.", "The transition across r²SCAN's least direct gap, at the zone-boundary point k = (0, 0, 1), is weak: its Kane energy 2|p|²/m is 0.04 eV, as a mean over polarisations (0.00 across c and 0.11 along c). The first transition at that point whose mean Kane energy is 1 eV or more lies 1.14 eV higher.", "Direct absorption that is under 1 per μm, but can still matter in a thick piece, begins at the least direct gap of 2.71 eV.", "The polarisations' onsets lie close together: their spread, from where one reaches 1 per μm to where all do, is 0.05 eV.", "Up to 10 eV, the mean ε₂, smoothed by 0.1 eV, has peaks of 1.5 at 3.8 eV, 0.66 at 4.9 eV and 5.7 at 8.1 eV.", "The mean index rises by 0.0553 from 656 to 486 nm, for an Abbe number of 19.0, which doesn't count, since the crystal absorbs at or near those wavelengths.", "Sunlight (AM1.5G) offers 3.9 mA/cm² above the band gap of 2.71 eV, of which a film 500 nm thick on a mirror, with no reflection at its front, absorbs 1.6. With only the radiative loss of a perfect absorber with that gap, a film's efficiency would be 3.6%. That is as uncertain as the absorption near the edge.", "The shift exceeds the gap that it corrects, so the strength of the absorption near the edge is uncertain. Where that absorption is strong, the index is uncertain too, even at long wavelengths. In a magnet one shift for all transitions is crude, and those within an ion's own shell, which colour many such crystals, are missing. Its magnetic order, with its orbitals, has less symmetry than the given structure, and so adds to any difference between polarisations. Domains, or warmth, would average that part out. With Np, spin–orbit coupling could lower the edge by anything from almost nothing to about 1.2 eV, and no value from this spectrum is corrected for that. If p, d or f levels of Np form a band edge, spin–orbit coupling mixes them, which can brighten a weak or forbidden transition, though not one that parity forbids. r²SCAN misplaces the f levels of Np, so the transitions from or to them are unreliable.", "The remaining notes are on the crystal's structure and ground state.", "The magnetic order is undecided, since an order that lay near or below parallel spins in rougher runs has no final run on this structure.", "A distortion to a lower symmetry shifts atoms by up to 0.02 Å, which is averaged out in the structure that is given."]}, "run_times": {"this_property": ["HSE06 single point with band energies, 2 runs (7 atoms, 60 k-points, bands at 4 k-points, spin-polarised): 2.4 to 4.1 min each on 16 vCPUs (Intel Xeon).", "PBEsol+U single point, 3 runs (7 atoms, 20 k-points, spin-polarised): 6 to 20 s each on 4 vCPUs (Intel Xeon), summing to 39 s.", "PBEsol+U search for the lowest filling of the orbitals (7 atoms, 20 k-points, spin-polarised, light settings): 57 s on 4 vCPUs (Intel Xeon).", "r²SCAN single point with independent-particle optics, 2 runs (7 atoms, 288 k-points, spin-polarised): 2.2 min (1 k-point for the optics, 33 empty bands) and 38 min (49 empty bands, k·p interpolation between the k-points) on 4 vCPUs (Intel Xeon).", "Together these used 4.6 vCPU-hours."]}}